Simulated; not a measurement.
{"formula": "CdZn3S4", "space_group": "P-43m", "property": "Seebeck coefficient against doping and temperature", "of": {"carriers": "holes"}, "method": {"name": "Boltzmann equation at a constant relaxation time, on HSE06's bands with spin–orbit coupling, as our own script fitted them to its levels and r²SCAN's", "program": "The DFT code and BoltzTraP2 26.3.1"}, "notes": ["BoltzTraP2 interpolated the bands from 105 k-points that symmetry leaves distinct, and misses further points near the edges by about 1 meV.", "Each mass is that of one parabolic band with as many holes and the same conductivity or Seebeck coefficient.", "While one sign of carrier conducts, the coefficient depends on how the relaxation time changes with energy, and not on its length. The second set of values has scattering in proportion to the density of states, which in doped crystals missed measurements by more, nearly always falling short, and sometimes had the wrong sign.", "Doping only moves the Fermi level in the static crystal's bands, which is crude at 10²¹ per cm³. Phonon drag and polarons are left out, and whether the crystal can be so doped or so heated isn't calculated.", "The remaining notes are on the crystal's structure and ground state.", "The gap in r²SCAN is typically 20 to 30% too narrow, by our tests."], "caution": "Some of these results are doubtful; see the notes after them.", "values": {"net_doping_per_cm3": [1e+18, 1e+19, 1e+20, 1e+21], "seebeck_coefficient_microvolt_per_K": {"300 K": [583, 387, 206, 70], "600 K": [691, 493, 299, 126], "900 K": [748, 549, 353, 169]}, "seebeck_coefficient_with_scattering_by_density_of_states_microvolt_per_K": {"300 K": [502, 307, 140, 45], "600 K": [621, 424, 235, 88], "900 K": [684, 486, 292, 123]}, "conductivity_over_relaxation_time_1e18_per_ohm_m_s": {"300 K": [0.03, 0.3, 3.0, 31], "600 K": [0.03, 0.3, 3.0, 31], "900 K": [0.03, 0.3, 3.1, 31]}, "fermi_level_below_the_valence_band_top_eV": {"300 K": [-0.1, -0.04, 0.03, 0.17], "600 K": [-0.27, -0.15, -0.02, 0.16], "900 K": [-0.46, -0.28, -0.1, 0.13]}, "conductivity_mass_in_electron_masses": {"300 K": [0.95, 0.95, 0.95, 0.9], "600 K": [0.93, 0.93, 0.93, 0.91], "900 K": [0.92, 0.92, 0.92, 0.92]}, "seebeck_mass_in_electron_masses": {"300 K": [2.0, 2.0, 2.2, 2.4], "600 K": [2.3, 2.3, 2.3, 2.4], "900 K": [2.4, 2.4, 2.4, 2.4]}, "highest_power_factor_over_relaxation_time_1e10_W_per_m_K2_s": {"300 K": 17, "600 K": 49, "900 K": 87}, "doping_at_that_power_factor_per_cm3": {"300 K": 5e+20, "600 K": 1e+21, "900 K": 1e+21}, "seebeck_coefficient_at_that_power_factor_microvolt_per_K": {"300 K": 110, "600 K": 126, "900 K": 169}, "gap_of_these_bands_eV": 2.92}, "structure": {"cell": {"a": 5.511}, "sites": [["Cd", "1a", 0, 0, 0], ["Zn", "3c", 0, 0.5, 0.5], ["S", "4e", 0.2625, 0.2625, 0.2625]], "relaxed_in": "r²SCAN", "starting_structure": "a calculated one from the Materials Project"}, "ground_state": {"method": "r²SCAN", "program": "dft", "energy_above_hull_meV_per_atom": 18, "magnetic_order": "none"}, "notes_on_the_results": {"notes": ["The bands are r²SCAN's, corrected by a fit to HSE06's own levels at 44 k-points. Near the edges the fit misses a point that is left out of it by about 2 meV, on average.", "The bands have a gap of 2.92 eV, against a gap of 2.28 eV in r²SCAN with spin–orbit coupling.", "Within 0.3 eV of their top, the valence bands have maxima at Γ (one valley, shared by 2 bands) and at Γ (one valley, 0.07 eV lower).", "The highest power factor is sought among the dopings of 10¹⁷ to 10²¹ per cm³ that give the coefficient the carriers' own sign, and leave the Fermi level within 0.5 eV of the gap. At 600 and 900 K it is still rising at one of those limits."], "on_the_method": {"known_error": "In our only tests with gaps over 1 eV in r²SCAN, on three oxides and TiCoSb, whose gaps reach 2.2 eV, it fell short of all 14 measured coefficients, typically by a third."}}, "run_times": {"this_property": ["r²SCAN+SOC single point with band energies, 3 runs (8 atoms, 54 k-points): from 15 s (bands at 2 k-points) to 23 s (bands at 19 k-points) on 4 vCPUs (AMD EPYC), summing to 53 s.", "r²SCAN+SOC single point with band energies, 2 runs (8 atoms, 54 k-points): 17 s (bands at 57 k-points) and 18 s (bands at 53 k-points) on 16 vCPUs (AMD EPYC).", "Gaussian-process model of a hybrid's correction to the bands, 3 runs: 2 to 3 s each on 4 vCPUs (AMD EPYC), summing to 7 s.", "HSE06+SOC single point with band energies, 2 runs (8 atoms, 32 k-points, light settings): 2.3 min (bands at 17 k-points) and 3.1 min (bands at 21 k-points) on 16 vCPUs (AMD EPYC).", "BoltzTraP2, band interpolation and Boltzmann transport (8 atoms, 18 bands, 105 irreducible k-points): 10 s on 4 vCPUs (AMD EPYC).", "BoltzTraP2, band interpolation and search for valleys (8 atoms, 18 bands, 105 irreducible k-points): 4 s on 4 vCPUs (AMD EPYC).", "Together these used 1.7 vCPU-hours."]}}